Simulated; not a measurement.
{"formula": "LaAg2Al4Si", "space_group": "P4/nmm", "property": "relaxed structure and formation energy", "method": {"name": "r²SCAN", "program": "dft", "known_error": "On alloys and other crystals with few anions or none in our tests, it missed measured formation enthalpies by 0.05 eV per atom and volumes by 1.5% on average. Its competing phases and elements may have used any of our builds. Put on one zero, their energies agreed within 0.13 meV per atom in nine of ten, but about one magnetic run in fifty ended in another state."}, "notes": ["A learned potential took the relaxation's first steps, and DFT finished it. No distortion of lower symmetry was looked for, except any that an order of spins or orbitals brings, so the crystal may be unstable against one.", "The hull is built from a list of measured and predicted phases of these elements, in the same method. Most of those were relaxed by a learned potential and then loosely by DFT, which in a few left the potential's cell as it was.", "In our tests the cohesive energies of 22 transition metals missed by 0.4 eV per atom on average, and a compound carries its elements' errors in proportion.", "The states at the Fermi level are averaged over about 0.1 eV.", "A label such as Ag1 counts that element's sites, in the structure's order.", "The formation energy is relative to double hcp La, fcc Ag, fcc Al and diamond Si.", "Our list of phases has no other structure of this formula, so none was compared."], "structure": {"origin_choice": 2, "cell": {"a": 6.152, "c": 8.221}, "sites": [["La", "2a", 0.75, 0.25, 0], ["Ag", "2b", 0.75, 0.25, 0.5], ["Ag", "2c", 0.25, 0.25, 0.1509], ["Al", "8j", 0.0014, 0.0014, 0.6767], ["Si", "2c", 0.25, 0.25, 0.8492]], "relaxed_in": "r²SCAN", "before_relaxation": {"source": "a guess, made by putting other elements into another crystal's structure, and relaxing or resizing it with learned potentials", "space_group": "P4/nmm", "origin_choice": 2, "cell": {"a": 6.175, "c": 8.131}, "sites": [["La", "2a", 0.75, 0.25, 0], ["Ag", "2b", 0.75, 0.25, 0.5], ["Ag", "2c", 0.25, 0.25, 0.1529], ["Al", "8j", 0.0024, 0.0024, 0.6779], ["Si", "2c", 0.25, 0.25, 0.8486]]}}, "values": {"formation_energy_eV_per_atom": -0.341, "energy_above_hull_meV_per_atom": 0, "cohesive_energy_eV_per_atom": 3.93, "band_gap_eV": 0.0, "states_at_fermi_level_per_eV_per_atom": 0.23, "unenhanced_sommerfeld_coefficient_mJ_per_K2_per_mol_of_atoms": 0.55, "density_g_per_cm3": 5.24, "volume_Å3_per_atom": 19.44, "magnetic_order": "none", "dimensions_of_bonding": 3, "is_polar": false, "nearest_neighbours_Å": {"Ag–Si": 2.48, "Al–Si": 2.59, "Ag–Al": 2.61, "La–Si": 3.32}, "neighbours": {"La": "4 Si at 3.32 Å, 4 Ag at 3.32 Å and 8 Al at 3.43 Å", "Ag1": "8 Al at 2.62 Å [cube]", "Ag2": "1 Si at 2.48 Å, 4 Al at 2.61 Å and 4 La at 3.32 Å", "Al": "1 Si at 2.59 Å, 3 Ag (1 at 2.61 and 2 at 2.62 Å), 5 Al (1 at 2.91, 2 at 3.06 and 2 at 3.09 Å) and 2 La at 3.43 Å", "Si": "1 Ag at 2.48 Å, 4 Al at 2.59 Å and 4 La at 3.32 Å"}, "lowest_mixture_of_other_formulas": [{"formula": "LaAgAl2Si", "space_group": "I4mm", "share_of_atoms": 0.625, "formation_energy_eV_per_atom": -0.49, "structure_is_by_analogy": true}, {"formula": "AgAl", "space_group": "Pmmn", "share_of_atoms": 0.25, "formation_energy_eV_per_atom": -0.043, "structure_is_from": "Alexandria"}, {"formula": "Al", "share_of_atoms": 0.125}], "energy_above_that_mixture_meV_per_atom": -24}, "notes_on_the_results": {"notes": ["The relaxed crystal is itself among the listed phases, one built by analogy with a form of LaAu₂Al₄Si.", "No lower state came from starting with parallel spins.", "Its electrons could fill whole bands, but these overlap the next by at least 1.32 eV."]}, "run_times": {"relaxation_and_ground_state": ["The learned potential PET-MAD, first guess at the structure, which DFT may not use (16 atoms): 16 s on 4 vCPUs (AMD EPYC).", "r²SCAN single point, 5 runs (16 atoms): from 10 s (96 k-points, light settings) to 20 s (294 k-points) on 4 vCPUs (AMD EPYC), summing to 72 s.", "r²SCAN relaxation (16 atoms, 150 k-points, 5 steps): 13 s on 16 vCPUs (AMD EPYC).", "r²SCAN single point with band energies (16 atoms, 150 k-points, bands at 88 k-points): 10 s on 16 vCPUs (AMD EPYC).", "Together these used 12 vCPU-minutes."]}}